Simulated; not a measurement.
{"formula": "VPd2Au", "space_group": "Cmcm", "property": "relaxed structure and formation energy", "method": {"name": "r²SCAN", "program": "our DFT code", "known_error": "On magnetic metals in our tests, it missed measured formation enthalpies by 0.08 eV per atom and volumes by 2% on average. Its competing phases and elements may have used any of our builds. Put on one zero, their energies agreed within 0.13 meV per atom in nine of ten, but about one magnetic run in fifty ended in another state."}, "notes": ["A learned potential took the relaxation's first steps, and DFT finished it. No distortion of lower symmetry was looked for, except any that an order of spins or orbitals brings, so the crystal may be unstable against one.", "The values with spin–orbit coupling rest on a further run, with no atom moved and the spins started along c. All the others leave it out. In our tests on six compounds, our DFT code and VASP differed by 0.01 eV per atom on average in the coupling's effect on the formation energy.", "The hull is built from a list of measured and predicted phases of these elements, in the same method. Most of those were relaxed by a learned potential and then loosely by DFT, which in a few left the potential's cell as it was.", "In our tests the cohesive energies of 22 transition metals missed by 0.4 eV per atom on average, and a compound carries its elements' errors in proportion.", "The states at the Fermi level are averaged over about 0.1 eV.", "The formation energy is relative to bcc V, fcc Pd (ferromagnetic in r²SCAN, unlike the real metal; the moments lower that metal by about 10 meV per Pd atom) and fcc Au.", "r²SCAN can give a metal moments that are too large, or that the real one lacks, and can choose the wrong order."], "structure": {"cell": {"a": 5.593, "b": 9.538, "c": 4.592}, "sites": [["V", "4c", 0, 0.1607, 0.25], ["Pd", "8g", 0.2459, 0.914, 0.25], ["Au", "4c", 0, 0.6654, 0.25]], "relaxed_in": "r²SCAN", "before_relaxation": {"source": "a calculated one from the Alexandria database", "space_group": "Cmcm", "cell": {"a": 5.624, "b": 9.624, "c": 4.602}, "sites": [["V", "4c", 0, 0.1606, 0.25], ["Pd", "8g", 0.2448, 0.9144, 0.25], ["Au", "4c", 0, 0.6662, 0.25]]}}, "values": {"formation_energy_eV_per_atom": -0.247, "energy_above_hull_meV_per_atom": 0, "cohesive_energy_eV_per_atom": 4.32, "band_gap_eV": 0.0, "states_at_fermi_level_per_eV_per_atom": 0.69, "unenhanced_sommerfeld_coefficient_mJ_per_K2_per_mol_of_atoms": 1.62, "density_g_per_cm3": 12.49, "volume_Å3_per_atom": 15.31, "magnetic_order": "antiferromagnetic", "kind_of_order_is_decided_in_this_method": true, "net_moment_μB_per_formula_unit": 0.0, "formation_energy_with_spin_orbit_eV_per_atom": -0.259, "band_gap_with_spin_orbit_eV": 0.0, "states_at_fermi_level_with_spin_orbit_per_eV_per_atom": 0.69, "dimensions_of_bonding": 3, "is_polar": false, "nearest_neighbours_Å": {"V–Pd": 2.73, "Pd–Au": 2.74}, "neighbours": {"V": "8 Pd (2 at 2.73, 4 at 2.77 and 2 at 2.80 Å) and 4 Au (2 at 2.80 and 2 at 2.83 Å) [anticuboctahedron]", "Pd": "4 V (1 at 2.73, 2 at 2.77 and 1 at 2.80 Å), 4 Au (1 at 2.74, 1 at 2.79 and 2 at 2.80 Å) and 4 Pd (1 at 2.75, 2 at 2.82 and 1 at 2.84 Å) [anticuboctahedron]", "Au": "8 Pd (2 at 2.74, 2 at 2.79 and 4 at 2.80 Å) and 4 V (2 at 2.80 and 2 at 2.83 Å) [anticuboctahedron]"}, "shortest_distances_of_other_pairs_Å": {"V–V": 3.83, "Au–Au": 3.9}, "lowest_mixture_of_other_formulas": [{"formula": "VPd3Au2", "space_group": "Cmmm", "share_of_atoms": 0.5, "formation_energy_eV_per_atom": -0.213, "structure_is_from": "Alexandria"}, {"formula": "VPd2", "space_group": "Immm", "share_of_atoms": 0.375, "formation_energy_eV_per_atom": -0.314, "structure_is_from": "the Materials Project"}, {"formula": "VAu2", "space_group": "Immm", "share_of_atoms": 0.125, "formation_energy_eV_per_atom": -0.168, "structure_is_from": "the Materials Project"}], "energy_above_that_mixture_meV_per_atom": -1}, "notes_on_the_results": {"notes": ["Another structure of this formula, one built by analogy with a form of MnPd₂Au, in space group Fm-3m, lies 103 meV per atom above the crystal."]}, "run_times": {"relaxation_and_ground_state": ["The learned potential PET-OMat, first guess at the structure, which DFT may not use (8 atoms): 11 s on 4 vCPUs (AMD EPYC).", "Our DFT code, r²SCAN single point, 5 runs (8 atoms): from 13 s (360 k-points, light settings) to 47 s (360 k-points, spin-polarised, light settings) on 4 vCPUs (Intel Xeon), summing to 2.8 min.", "Our DFT code, r²SCAN single point, 9 runs (spin-polarised): from 13 s (16 atoms, 180 k-points, light settings) to 2.9 min (16 atoms, 192 k-points, light settings) on 16 vCPUs (Intel Xeon), summing to 8.4 min.", "Our DFT code, r²SCAN relaxation, 3 runs (spin-polarised): from 20 s (8 atoms, 300 k-points, 5 steps) to 45 s (16 atoms, 150 k-points, 5 steps) on 16 vCPUs (Intel Xeon), summing to 86 s.", "Our DFT code, r²SCAN single point with band energies (8 atoms, 756 k-points, bands at 283 k-points, spin-polarised): 62 s on 16 vCPUs (Intel Xeon).", "Our DFT code, r²SCAN single point with density of states (8 atoms, 189 k-points, 1,512-point k-mesh for the density of states, spin-polarised): 29 s on 16 vCPUs (Intel Xeon).", "Our DFT code, r²SCAN+SOC single point with density of states (8 atoms, 189 k-points, 1,512-point k-mesh for the density of states): 2.7 min on 16 vCPUs (Intel Xeon).", "Together these used 3.9 vCPU-hours."]}}